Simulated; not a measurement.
{"formula": "MnNi5Si", "space_group": "P4/mmm", "property": "orbital make-up of the electronic states", "method": {"name": "r²SCAN, with Löwdin's projections of the states", "program": "our DFT code", "known_error": "In our tests on 61 crystals, our DFT code and VASP agreed within 0.05 eV on a centre and 1 point on a share nine times in ten, but another choice of orbitals often changes a share by 10 to 60% of itself, and typically moves a centre by 0.1 eV, or by 0.3 for an early metal's d and 0.7 for a metal's p."}, "notes": ["Our DFT code projects the states on free atoms' orbitals, made orthogonal by Löwdin's method, and our own script averages over energy, so counts and shares are approximate.", "A shell's centre is the mean energy of the middle 80% of its filled states, over all its element's atoms, and its marks are the means around their 10% and 90% points. Its count includes its share of the bonds, so a formally empty shell has one too.", "Energies are from the Fermi level, and states are counted down to −12 eV, or −17 for Si 3p. A shell may have gaps between its marks, so its centre is a mean and needn't be a level. Weight in a distant band can pull a mark far out, and the centre too.", "Densities of states are of both spins, and are converged to about 5%, except beside narrow peaks and in dips. Those at the Fermi level are averaged over about 0.1 eV, so beside a steep edge they take in its tail.", "The rest of the states lies in shells that aren't named, such as most elements' outer s, or in no orbital, as between the atoms. Most metals' empty p shells aren't projected on, so their neighbours' counts and shares take in part of that weight.", "The remaining notes are on the crystal's structure and ground state.", "r²SCAN can give a metal moments that are too large, or that the real one lacks, and can choose the wrong order."], "values": {"filled_shells": {"Mn 3d": {"electrons_per_atom": 5.6, "centre_eV": -2.64, "lower_mark_eV": -4.3, "upper_mark_eV": -0.6}, "Ni 3d": {"electrons_per_atom": 8.9, "centre_eV": -1.96, "lower_mark_eV": -3.8, "upper_mark_eV": -0.7}, "Si 3p": {"electrons_per_atom": 3.1, "centre_eV": -4.38, "lower_mark_eV": -6.5, "upper_mark_eV": -1.5}}, "states_at_the_fermi_level_per_eV_per_atom": 0.77, "mean_states_per_eV_per_atom_in_ranges_from_the_fermi_level": {"−1.5 to 0 eV": 1.9, "−0.3 to 0 eV": 0.81, "0 to 0.3 eV": 0.53, "0 to 1.5 eV": 0.4}, "shares_at_the_fermi_level_percent": {"Ni 3d": 81, "Mn 3d": 6, "Si 3p": 4, "the rest": 10}, "states_at_the_fermi_level_per_eV_per_atom_of_its_element": {"Mn 3d": 0.31, "Ni 3d": 0.87, "Si 3p": 0.19}}, "structure": {"cell": {"a": 3.584, "c": 6.297}, "sites": [["Mn", "1a", 0, 0, 0], ["Ni", "1c", 0.5, 0.5, 0], ["Ni", "4i", 0, 0.5, 0.2824], ["Si", "1d", 0.5, 0.5, 0.5]], "relaxed_in": "r²SCAN", "starting_structure": "a calculated one from the Alexandria database"}, "ground_state": {"method": "r²SCAN", "program": "our DFT code", "energy_above_hull_meV_per_atom": 119, "magnetic_order": "ferromagnetic"}, "notes_on_the_results": {"notes": ["Within 1.5 eV of the Fermi level the density of states, per eV and atom and averaged over about 0.1 eV, is highest (2.67) at −1.25 eV. Within 1.5 eV of the Fermi level it is lowest (0.22) at +0.70 eV."]}, "run_times": {"this_property": ["Our DFT code, r²SCAN single point with density of states (7 atoms, 600 k-points, 3,564-point k-mesh for the density of states, spin-polarised): 28 s on 16 vCPUs (AMD EPYC)."]}}